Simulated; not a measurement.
{"formula": "BaAl2TeO6", "space_group": "C2/c", "property": "band gap under pressure", "method": {"name": "r²SCAN, from cells of slightly less and more volume with the shape and atoms relaxed, at 0 K", "program": "dft", "known_error": "In our tests of r²SCAN on nine mostly stiff crystals without moments, the gap's dE/d ln V was on average 1.0 eV from the measured one and its dE/dP 7 meV per GPa, though a soft crystal's error per GPa can be many times that."}, "notes": ["The slopes leave out spin–orbit coupling, which can change them.", "The remaining notes are on the crystal's structure and ground state.", "The gap in r²SCAN is typically 20 to 30% too narrow, by our tests."], "caution": "Some of these results are doubtful; see the notes after them.", "values": {"gap_slope_with_pressure_meV_per_GPa": 7.0, "gap_slope_with_log_volume_eV": -0.44, "least_direct_gap_slope_with_log_volume_eV": -0.31, "hydrostatic_bulk_modulus_GPa": 62.6}, "structure": {"cell": {"a": 10.567, "b": 10.021, "c": 5.891, "beta": 106.76}, "sites": [["Ba", "4e", 0, 0.1487, 0.25], ["Al", "8f", 0.2286, 0.0913, 0.809], ["Te", "4e", 0, 0.6423, 0.25], ["O", "8f", 0.1098, 0.3489, 0.1002], ["O", "8f", 0.1168, 0.2276, 0.6886], ["O", "8f", 0.1898, 0.0115, 0.0504]], "relaxed_in": "r²SCAN", "starting_structure": "a calculated one from the Alexandria database"}, "ground_state": {"method": "r²SCAN", "program": "dft", "energy_above_hull_meV_per_atom": 96, "band_gap_eV": 3.75, "band_gap_with_spin_orbit_eV": 3.72, "magnetic_order": "none"}, "notes_on_the_results": {"notes": ["With 2% less and more volume (steps of 0.02 in ln V), and the shape and atoms relaxed, the pressure changes by +1.32 and −1.18 GPa, which is a bulk modulus of 62.6 GPa. Each 1% of volume changes a by 0.29%, b by 0.55% and c by 0.22%, and the angles too.", "The r²SCAN gap changes by +7 meV when squeezed and by −10 meV when stretched, so dE/d ln V is −0.44 eV and dE/dP is 7.0 meV per GPa.", "The least direct gap changes by +6 meV when squeezed and by −6 meV when stretched, so its dE/d ln V is −0.31 eV and its dE/dP is 5.0 meV per GPa.", "A slope of under 1 eV in the volume is within the method's error, so even its sign is unsure."]}, "run_times": {"this_property": ["r²SCAN relaxation in a fixed cell, 7 runs (20 atoms, 144 k-points): from 13 s (5 steps) to 40 s (7 steps) on 16 vCPUs, summing to 3.1 min.", "r²SCAN single point with band energies, 3 runs (20 atoms, 36 k-points, bands at 51 k-points): 5 to 12 s each on 16 vCPUs, summing to 25 s.", "Together these used 57 vCPU-minutes."]}}